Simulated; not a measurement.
{"formula": "Ta14NbW", "space_group": "Cmmm", "property": "electric field gradients and quadrupole couplings", "method": {"name": "r²SCAN", "program": "dft", "known_error": "In our tests on 74 crystals, 83 quadrupole couplings of various elements lay typically 10% from the measured ones, and within 25% four times in five, though small ones can be far off."}, "notes": ["The gradients are for atoms at rest. Vzz is the tensor's principal value of largest size. A coupling is the size of eQVzz/h, for the isotope's tabulated quadrupole moment Q (Stone, IAEA, INDC(NDS)-0833, 2021). A site's number counts its element's sites in the structure's order.", "Spin–orbit coupling is left out, which can move the gradients at and beside Ta and W. In our tests it moved some heavy elements' by next to nothing, and Bi's in Bi₂Se₃ by over half.", "We haven't compared a gradient at W with measurement, so the known error doesn't cover it."], "caution": "Some of these results are doubtful; see the notes after them.", "values": {"sites": {"Ta1": {"Vzz_1e21_V_per_m2": null}, "Ta2": {"Vzz_1e21_V_per_m2": 2.33, "asymmetry": 0.4, "isotope": "181Ta", "quadrupole_coupling_size_MHz": 178, "highest_NQR_line_MHz": 37.6}, "Ta3": {"Vzz_1e21_V_per_m2": -3.12, "asymmetry": 0.04, "isotope": "181Ta", "quadrupole_coupling_size_MHz": 239, "highest_NQR_line_MHz": 51.2}, "Ta4": {"Vzz_1e21_V_per_m2": -8.25, "asymmetry": 0.71, "isotope": "181Ta", "quadrupole_coupling_size_MHz": 632, "highest_NQR_line_MHz": 128}, "Ta5": {"Vzz_1e21_V_per_m2": null}, "Ta6": {"Vzz_1e21_V_per_m2": -4.54, "asymmetry": 0.59, "isotope": "181Ta", "quadrupole_coupling_size_MHz": 348, "highest_NQR_line_MHz": 71.7}, "Nb": {"Vzz_1e21_V_per_m2": 1.71, "asymmetry": 0.12, "Vzz_axis": "along c", "isotope": "93Nb", "quadrupole_coupling_size_MHz": 13.2, "highest_NQR_line_MHz": 2.2}, "W": {"Vzz_1e21_V_per_m2": -2.95, "asymmetry": 0.03}}}, "structure": {"cell": {"a": 6.592, "b": 9.33, "c": 9.306}, "sites": [["Ta", "2a", 0, 0, 0], ["Ta", "2b", 0.5, 0, 0], ["Ta", "4e", 0.25, 0.25, 0], ["Ta", "4f", 0.25, 0.25, 0.5], ["Ta", "8n", 0, 0.2504, 0.2473], ["Ta", "8o", 0.2473, 0, 0.2566], ["Nb", "2c", 0.5, 0, 0.5], ["W", "2d", 0, 0, 0.5]], "relaxed_in": "r²SCAN", "starting_structure": "a calculated one from the Alexandria database"}, "ground_state": {"method": "r²SCAN", "program": "dft", "energy_above_hull_meV_per_atom": 11, "magnetic_order": "none"}, "notes_on_the_results": {"notes": ["In 10²¹ V/m², Vzz comes out as −1.64 (asymmetry 0.65) at Ta1 and +0.27 (asymmetry 0.38) at Ta5. That isn't given as a value, since it changes much with the k-points.", "At Nb, a coarser mesh of k-points changes the gradient by 19%.", "By Löwdin's projections, Nb's d orbitals hold 4.47 electrons, and dxy + dx²−y² − (dxz + dyz)/2 − dz² is −0.04, with z along the axis of Vzz. These counts move charge from anions to cations, so they compare only between sites with like neighbours, and to about 0.03 electron. A positive imbalance makes Vzz more positive, but uneven p orbitals, which aren't counted, often outweigh it.", "At Ta2, Ta3, Ta4, Ta6 and W, a coarser mesh of k-points may change the gradient by up to a quarter, or by 0.04 × 10²¹ V/m² where it is small."]}, "run_times": {"this_property": ["r²SCAN single point with electric field gradients, 2 runs (16 atoms): 6 s (360 k-points) and 23 s (847 k-points) on 16 vCPUs.", "r²SCAN single point (16 atoms, 800 k-points): 21 s on 16 vCPUs (AMD EPYC).", "Together these used 13 vCPU-minutes."]}}